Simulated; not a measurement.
{"formula": "Al5C3N", "space_group": "P6_3mc", "property": "electric field gradients and quadrupole couplings", "method": {"name": "r²SCAN", "program": "dft", "known_error": "In our tests on 74 crystals, 83 quadrupole couplings of various elements lay typically 10% from the measured ones, and within 25% four times in five, though small ones can be far off."}, "notes": ["The gradients are for atoms at rest. Vzz is the tensor's principal value of largest size. A coupling is the size of eQVzz/h, for the isotope's tabulated quadrupole moment Q (Stone, IAEA, INDC(NDS)-0833, 2021). A site's number counts its element's sites in the structure's order.", "The remaining notes are on the crystal's structure and ground state.", "A real form can lie above another if it is made at high pressure or temperature. DFT can also misrank two forms, as r²SCAN puts rutile above anatase, and hcp Co above bcc.", "The gap in r²SCAN is typically 20 to 30% too narrow, by our tests."], "caution": "The crystal's structure or ground state is in some doubt; see the notes after the results.", "values": {"sites": {"Al1": {"Vzz_1e21_V_per_m2": 4.03, "asymmetry": 0.0, "Vzz_axis": "along c (towards a neighbouring C)", "isotope": "27Al", "quadrupole_coupling_size_MHz": 14.3, "highest_NQR_line_MHz": 4.29}, "Al2": {"Vzz_1e21_V_per_m2": -2.24, "asymmetry": 0.0, "Vzz_axis": "along c (towards a neighbouring C)", "isotope": "27Al", "quadrupole_coupling_size_MHz": 7.94, "highest_NQR_line_MHz": 2.38}, "Al3": {"Vzz_1e21_V_per_m2": 6.23, "asymmetry": 0.0, "Vzz_axis": "along c", "isotope": "27Al", "quadrupole_coupling_size_MHz": 22.1, "highest_NQR_line_MHz": 6.63}, "Al4": {"Vzz_1e21_V_per_m2": -3.4, "asymmetry": 0.0, "Vzz_axis": "along c (towards a neighbouring N)", "isotope": "27Al", "quadrupole_coupling_size_MHz": 12.0, "highest_NQR_line_MHz": 3.61}, "Al5": {"Vzz_1e21_V_per_m2": -4.73, "asymmetry": 0.0, "Vzz_axis": "along c (towards a neighbouring C)", "isotope": "27Al", "quadrupole_coupling_size_MHz": 16.8, "highest_NQR_line_MHz": 5.03}, "C1": {"Vzz_1e21_V_per_m2": 1.26, "asymmetry": 0.0}, "C2": {"Vzz_1e21_V_per_m2": -0.52, "asymmetry": 0.0}, "C3": {"Vzz_1e21_V_per_m2": 1.43, "asymmetry": 0.0}, "N": {"Vzz_1e21_V_per_m2": -1.05, "asymmetry": 0.0, "isotope": "14N", "quadrupole_coupling_size_MHz": 0.518, "highest_NQR_line_MHz": 0.389}}}, "structure": {"cell": {"a": 3.289, "c": 21.682}, "sites": [["Al", "2a", 0, 0, 0], ["Al", "2a", 0, 0, 0.1883], ["Al", "2b", "1/3", "2/3", 0.0846], ["Al", "2b", "1/3", "2/3", 0.3028], ["Al", "2b", "1/3", "2/3", 0.8946], ["C", "2a", 0, 0, 0.0985], ["C", "2a", 0, 0, 0.3455], ["C", "2b", "1/3", "2/3", 0.9817], ["N", "2b", "1/3", "2/3", 0.218]], "relaxed_in": "r²SCAN", "starting_structure": "a measured one from the Crystallography Open Database"}, "ground_state": {"method": "r²SCAN", "program": "dft", "energy_above_hull_meV_per_atom": 54, "magnetic_order": "none"}, "notes_on_the_results": {"notes": ["By Löwdin's projections, Al1's p orbital along the axis of Vzz holds 0.46 electrons, and the two across it 0.52 each on average; Al3's p orbital along the axis of Vzz holds 0.42 electrons, and the two across it 0.53 each on average; Al5's p orbital along the axis of Vzz holds 0.57 electrons, and the two across it 0.47 each on average. These counts move charge from anions to cations, so they compare only between sites with like neighbours, and to about 0.03 electron. So small an imbalance says little about the gradient.", "The remaining notes are on the crystal's structure and ground state.", "Another structure of this formula, one from the Materials Project in space group P6_3/mmc, lies 8 meV per atom below the crystal."]}, "run_times": {"this_property": ["r²SCAN single point with electric field gradients (18 atoms, 242 k-points): 9 s on 4 vCPUs (AMD EPYC).", "r²SCAN single point (18 atoms, 242 k-points): 27 s on 4 vCPUs (Intel Xeon).", "Together these used 2.4 vCPU-minutes."]}}